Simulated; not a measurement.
{"material": "amorphous Lu₂O₃ on Ga₂AsSb", "family": "amorphous insulators on silicon, germanium and other cubic channels", "design": {"channel": "Ga2AsSb", "host": "Lu", "guest": null, "share": 0.5, "nitrogen": 0}, "what": "one periodic stack of amorphous Lu₂O₃ and Ga₂AsSb(001), with two interfaces", "formula": "Ga48Lu56As20O96Sb20", "method": "A stack is periodic, with two abrupt interfaces on Ga₂AsSb(001), and has no native oxide, interlayer, hydrogen or fixed charge. Both of the channel's faces end in Ga. The insulator has just enough extra anions to take the electrons of the faces' cut bonds. The channel is an unstrained, ordered cell of eight atoms, and not a random alloy. The insulator was melted and quenched between the faces by the learned potential PET-MAD, with every mass set to 25 u, under restraints that keep the channel whole, its back bonds free of anions, the anions apart and the film unpolarised. Then r²SCAN relaxed it for up to about eight steps at one k-point, with the channel's inner planes held, and lined up the two sides by the potentials at their atoms. The insulator's edges are medians over 6 cells of the glass alone, which PET-MAD quenched and r²SCAN relaxed. They are from PBE0 with 1/ε∞ of exact exchange, in one snapshot of PET-MAD's zero-point and 300 K vibrations. The channel's edges are HSE06's at r²SCAN's lattice, with the valence edge raised as spin–orbit coupling raises r²SCAN's. The code is our DFT code, but for the channel's lattice and spin–orbit shift and the glass's ε∞, which are VASP's.", "check_against_measurements": {"summary": "This method failed its check, against internal photoemission from one group on 12 channels and photoemission from seven groups on silicon. Between channels, a change in the insulator's conduction edge over the channel's valence edge was 0.68 eV off (root mean square), where 0.5 was allowed and predicting no change gives 0.70. A change of insulator was 0.69 eV off for electrons, against 0.64, and 0.87 for holes, against 0.92. Without silica, both were about twice as far off as predicting no change. Against internal photoemission, the conduction edges of insulators other than silica lay 0.5 eV too low on silicon, on average, and 0.5 eV too high on germanium. Barriers for holes were 0.7 eV too high on average, and Al₂O₃'s and HfO₂'s on silicon 0.9 to 2.3 eV too high. Nine of the alloy channels weren't compared, SiGe among them. The channel's gap, which the barrier for electrons subtracts, is unchecked, as are the density, the permittivity and the bonds.", "properties": {}}, "caveats": ["The potential feels no long-range field, and it sets where the ions near the interface end up, and so the interface's dipole. Melting eight pairs again in r²SCAN moved their mean barriers by up to 0.7 eV, and the standard errors leave that out.", "A stack has a gap if r²SCAN gives it over 0.3 eV at its one k-point. The others are averaged in, and the mean is unsound if they are the majority.", "By our own rule, a cell is partly crystallised if its cations' strongest Bragg peak is over half a perfect crystal's. Glassy ones have 0.15 to 0.4 of it, and some lie between.", "The hybrid's gaps of these glasses can miss those of real films by about 2 eV either way. Silica's is 9.9 eV against a measured 8.9 (Afanas'ev and Stesmans, 2000)."], "this_stack": {"electron_barrier_ev": 2.396, "hole_barrier_ev": 2.693, "r2scan_gap_at_one_k_point_ev": 1.158}, "mean_of_all_stacks": {"electron_barrier_ev": 2.14, "hole_barrier_ev": 2.95, "percent_with_a_gap": 90.0}, "partly_crystallised": false, "strongest_bragg_peak_of_the_cations": 0.292, "mean_atom_of_the_channel_faces": {"bonds_to_insulator_anions": 1.938, "bonds_to_insulator_cations": 0.0, "bonds_along_the_face": 0.0, "share_with_under_four_bonds": 0.125}, "largest_force_left_ev_angstrom": 0.224, "quench_ps": 14.1, "structure_from_learned_potential": {"lattice_angstrom": [[11.814, 0.0, 0.0], [0.0, 11.814, 0.0], [0.0, 0.0, 31.697]], "sites_fractional": [["Ga", 0.0274, 0.9929, 0.4583], ["Ga", 0.2006, 0.2844, 0.4817], ["Ga", 0.968, 0.4877, 0.4642], ["Ga", 0.2581, 0.784, 0.4594], ["Ga", 0.4611, 0.9749, 0.4695], ["Ga", 0.749, 0.2859, 0.4586], ["Ga", 0.5461, 0.5278, 0.4738], ["Ga", 0.7232, 0.7696, 0.4654], ["As", 0.1094, 0.3793, 0.4206], ["Sb", 0.3562, 0.1447, 0.4311], ["As", 0.135, 0.8803, 0.4096], ["Sb", 0.3784, 0.6186, 0.4262], ["As", 0.6186, 0.391, 0.4171], ["Sb", 0.8708, 0.1182, 0.4215], ["As", 0.6017, 0.8786, 0.4182], ["Sb", 0.8693, 0.6442, 0.4207], ["Ga", 0.0061, 0.2467, 0.3732], ["Ga", 0.2541, 0.0189, 0.3721], ["Ga", 0.0091, 0.7479, 0.3706], ["Ga", 0.2404, 0.4982, 0.3755], ["Ga", 0.5, 0.2466, 0.3762], ["Ga", 0.7331, 0.9939, 0.3731], ["Ga", 0.5023, 0.7419, 0.373], ["Ga", 0.7453, 0.5089, 0.3724], ["As", 0.125, 0.125, 0.3261], ["Sb", 0.375, 0.375, 0.3261], ["As", 0.125, 0.625, 0.3261], ["Sb", 0.375, 0.875, 0.3261], ["As", 0.625, 0.125, 0.3261], ["Sb", 0.875, 0.375, 0.3261], ["As", 0.625, 0.625, 0.3261], ["Sb", 0.875, 0.875, 0.3261], ["Ga", 0.0087, 0.0, 0.2795], ["Ga", 0.2413, 0.25, 0.2795], ["Ga", 0.0087, 0.5, 0.2795], ["Ga", 0.2413, 0.75, 0.2795], ["Ga", 0.5087, 0.0, 0.2795], ["Ga", 0.7413, 0.25, 0.2795], ["Ga", 0.5087, 0.5, 0.2795], ["Ga", 0.7413, 0.75, 0.2795], ["As", 0.125, 0.375, 0.2329], ["Sb", 0.375, 0.125, 0.2329], ["As", 0.125, 0.875, 0.2329], ["Sb", 0.375, 0.625, 0.2329], ["As", 0.625, 0.375, 0.2329], ["Sb", 0.875, 0.125, 0.2329], ["As", 0.625, 0.875, 0.2329], ["Sb", 0.875, 0.625, 0.2329], ["Ga", 0.0087, 0.25, 0.1864], ["Ga", 0.2413, 0.0, 0.1864], ["Ga", 0.0087, 0.75, 0.1864], ["Ga", 0.2413, 0.5, 0.1864], ["Ga", 0.5087, 0.25, 0.1864], ["Ga", 0.7413, 0.0, 0.1864], ["Ga", 0.5087, 0.75, 0.1864], ["Ga", 0.7413, 0.5, 0.1864], ["As", 0.125, 0.125, 0.1398], ["Sb", 0.375, 0.375, 0.1398], ["As", 0.125, 0.625, 0.1398], ["Sb", 0.375, 0.875, 0.1398], ["As", 0.625, 0.125, 0.1398], ["Sb", 0.875, 0.375, 0.1398], ["As", 0.625, 0.625, 0.1398], ["Sb", 0.875, 0.875, 0.1398], ["Ga", 0.0148, 0.9958, 0.0937], ["Ga", 0.2454, 0.2477, 0.0896], ["Ga", 0.0105, 0.5034, 0.0932], ["Ga", 0.2431, 0.7479, 0.0962], ["Ga", 0.5011, 0.0111, 0.0912], ["Ga", 0.747, 0.2409, 0.0948], ["Ga", 0.5138, 0.4972, 0.0937], ["Ga", 0.7373, 0.7546, 0.0912], ["As", 0.1308, 0.3837, 0.045], ["Sb", 0.3892, 0.1397, 0.035], ["As", 0.1353, 0.8709, 0.0499], ["Sb", 0.379, 0.6283, 0.0497], ["As", 0.6341, 0.3665, 0.0497], ["Sb", 0.8844, 0.1239, 0.0465], ["As", 0.6123, 0.8848, 0.0438], ["Sb", 0.8888, 0.638, 0.0459], ["Ga", 0.9874, 0.2882, 0.0022], ["Ga", 0.2575, 0.9823, 0.0006], ["Ga", 0.0542, 0.7249, 0.9982], ["Ga", 0.2451, 0.5189, 0.9994], ["Ga", 0.5654, 0.2508, 0.988], ["Ga", 0.7318, 0.0147, 0.0005], ["Ga", 0.4566, 0.7868, 0.9999], ["Ga", 0.7738, 0.4765, 0.0111], ["Lu", 0.9476, 0.571, 0.5844], ["Lu", 0.0814, 0.257, 0.7588], ["Lu", 0.2979, 0.0237, 0.6462], ["Lu", 0.255, 0.5388, 0.8955], ["O", 0.3554, 0.7035, 0.7563], ["Lu", 0.7722, 0.706, 0.6868], ["O", 0.6085, 0.7468, 0.5777], ["Lu", 0.9939, 0.7353, 0.8759], ["Lu", 0.1843, 0.5677, 0.5312], ["Lu", 0.8569, 0.3086, 0.5413], ["Lu", 0.3758, 0.1919, 0.7558], ["O", 0.5355, 0.0581, 0.8603], ["O", 0.3019, 0.6729, 0.5734], ["O", 0.1545, 0.3829, 0.8909], ["O", 0.4529, 0.3219, 0.709], ["O", 0.9054, 0.4089, 0.6816], ["O", 0.3592, 0.4012, 0.6193], ["O", 0.2578, 0.4062, 0.5128], ["Lu", 0.5037, 0.0665, 0.5754], ["Lu", 0.9657, 0.7947, 0.5275], ["O", 0.9221, 0.7565, 0.8138], ["Lu", 0.0425, 0.822, 0.6335], ["O", 0.4786, 0.7335, 0.8264], ["Lu", 0.9819, 0.9931, 0.942], ["O", 0.9451, 0.1897, 0.7158], ["O", 0.8739, 0.3688, 0.4781], ["Lu", 0.5825, 0.2125, 0.678], ["Lu", 0.297, 0.5061, 0.7652], ["O", 0.8818, 0.2917, 0.61], ["O", 0.8337, 0.6962, 0.5577], ["Lu", 0.7784, 0.2877, 0.8329], ["Lu", 0.7675, 0.8464, 0.7942], ["Lu", 0.8312, 0.3272, 0.7349], ["O", 0.4747, 0.084, 0.6454], ["Lu", 0.5363, 0.7132, 0.7604], ["O", 0.2518, 0.3241, 0.7679], ["O", 0.612, 0.6329, 0.7061], ["Lu", 0.513, 0.3641, 0.5803], ["O", 0.3605, 0.1968, 0.8986], ["Lu", 0.0376, 0.0565, 0.5702], ["O", 0.1428, 0.6318, 0.747], ["Lu", 0.19, 0.2152, 0.9166], ["O", 0.6941, 0.671, 0.7976], ["Lu", 0.2853, 0.738, 0.8201], ["O", 0.1214, 0.6521, 0.6597], ["Lu", 0.5846, 0.3608, 0.7709], ["Lu", 0.7065, 0.0178, 0.8886], ["Lu", 0.6721, 0.5946, 0.5556], ["O", 0.1405, 0.6122, 0.9746], ["O", 0.1624, 0.7369, 0.5023], ["O", 0.3407, 0.4866, 0.9555], ["O", 0.6771, 0.3611, 0.7005], ["O", 0.2655, 0.1252, 0.7048], ["O", 0.135, 0.4711, 0.5881], ["O", 0.3962, 0.6602, 0.6561], ["Lu", 0.5992, 0.0726, 0.7932], ["O", 0.3475, 0.8812, 0.4929], ["O", 0.3505, 0.0348, 0.7884], ["O", 0.7594, 0.4295, 0.7855], ["Lu", 0.2114, 0.9806, 0.7499], ["O", 0.6511, 0.8457, 0.8936], ["O", 0.4884, 0.2301, 0.8063], ["O", 0.9909, 0.4296, 0.7708], ["O", 0.8779, 0.126, 0.5498], ["O", 0.8717, 0.8453, 0.6583], ["O", 0.61, 0.8882, 0.7569], ["Lu", 0.486, 0.7825, 0.8897], ["Lu", 0.0114, 0.2569, 0.6558], ["O", 0.1171, 0.3541, 0.6978], ["Lu", 0.3477, 0.0555, 0.8544], ["O", 0.0643, 0.7146, 0.5774], ["O", 0.0619, 0.9572, 0.5119], ["O", 0.1357, 0.2067, 0.528], ["O", 0.7972, 0.9318, 0.9566], ["O", 0.8733, 0.6909, 0.9223], ["Lu", 0.0244, 0.4011, 0.8458], ["O", 0.9379, 0.5568, 0.8553], ["O", 0.8299, 0.6, 0.6388], ["O", 0.8033, 0.8737, 0.4983], ["O", 0.5907, 0.4952, 0.6208], ["O", 0.8871, 0.0865, 0.8963], ["O", 0.8657, 0.3775, 0.9783], ["Lu", 0.7592, 0.8395, 0.5983], ["O", 0.3021, 0.5, 0.6949], ["O", 0.0398, 0.9168, 0.8827], ["O", 0.544, 0.4735, 0.5281], ["O", 0.9334, 0.9029, 0.5794], ["O", 0.1628, 0.8468, 0.7923], ["O", 0.6417, 0.2574, 0.6129], ["Lu", 0.7873, 0.1326, 0.6127], ["O", 0.7044, 0.5572, 0.969], ["O", 0.798, 0.4625, 0.5689], ["O", 0.5542, 0.3425, 0.9414], ["O", 0.1829, 0.2122, 0.6272], ["Lu", 0.2014, 0.861, 0.9188], ["O", 0.1249, 0.8678, 0.7014], ["O", 0.339, 0.8642, 0.9721], ["O", 0.6755, 0.1422, 0.9707], ["O", 0.1755, 0.7046, 0.8842], ["Lu", 0.8318, 0.2352, 0.9309], ["O", 0.4878, 0.515, 0.7737], ["Lu", 0.2604, 0.7282, 0.7013], ["O", 0.4079, 0.2171, 0.5661], ["O", 0.2581, 0.5571, 0.8275], ["O", 0.7234, 0.0823, 0.6758], ["Lu", 0.2426, 0.3031, 0.5725], ["O", 0.166, 0.1132, 0.8651], ["O", 0.5317, 0.721, 0.955], ["Lu", 0.2529, 0.8384, 0.5536], ["Lu", 0.5675, 0.5662, 0.838], ["Lu", 0.7377, 0.0421, 0.5151], ["Lu", 0.5259, 0.5289, 0.9427], ["O", 0.0902, 0.0808, 0.7766], ["Lu", 0.0243, 0.7807, 0.7554], ["Lu", 0.2824, 0.3171, 0.6777], ["O", 0.3368, 0.8807, 0.874], ["Lu", 0.2571, 0.5635, 0.6264], ["Lu", 0.4803, 0.7834, 0.6197], ["O", 0.0089, 0.538, 0.5172], ["O", 0.5306, 0.1088, 0.7314], ["Lu", 0.8558, 0.5806, 0.793], ["Lu", 0.4954, 0.5156, 0.6794], ["O", 0.6326, 0.8365, 0.6545], ["O", 0.6511, 0.6433, 0.4886], ["O", 0.6078, 0.3892, 0.8427], ["O", 0.0459, 0.8241, 0.9549], ["O", 0.6634, 0.5951, 0.8935], ["Lu", 0.0372, 0.5243, 0.7082], ["O", 0.8741, 0.3617, 0.8862], ["O", 0.0121, 0.204, 0.9532], ["Lu", 0.7612, 0.4235, 0.6377], ["O", 0.165, 0.9412, 0.6037], ["O", 0.9567, 0.0822, 0.6371], ["O", 0.3761, 0.8885, 0.6835], ["O", 0.878, 0.8964, 0.7462], ["Lu", 0.8827, 0.0165, 0.6966], ["O", 0.71, 0.2324, 0.5116], ["O", 0.4358, 0.5903, 0.8887], ["O", 0.6887, 0.0074, 0.5796], ["O", 0.7534, 0.0014, 0.8252], ["Lu", 0.0124, 0.0646, 0.8382], ["Lu", 0.5249, 0.2528, 0.8778], ["Lu", 0.55, 0.9566, 0.6951], ["O", 0.9018, 0.6454, 0.7312], ["Lu", 0.72, 0.755, 0.9442], ["O", 0.5554, 0.0236, 0.5112], ["O", 0.6995, 0.2035, 0.8843], ["O", 0.1742, 0.029, 0.9531], ["Lu", 0.819, 0.5252, 0.9117], ["O", 0.713, 0.2131, 0.7759], ["O", 0.3931, 0.925, 0.5888], ["O", 0.9631, 0.2424, 0.8188]]}, "structure_after_r2scan": {"lattice_angstrom": [[11.814, 0.0, 0.0], [0.0, 11.814, 0.0], [0.0, 0.0, 31.697]], "sites_fractional": [["Ga", 0.0224, 0.9851, 0.4623], ["Ga", 0.1685, 0.2953, 0.4809], ["Ga", 0.9567, 0.4882, 0.4643], ["Ga", 0.2555, 0.7801, 0.4599], ["Ga", 0.4494, 0.9741, 0.4718], ["Ga", 0.753, 0.2784, 0.4591], ["Ga", 0.5409, 0.5112, 0.4724], ["Ga", 0.7176, 0.759, 0.4636], ["As", 0.0993, 0.3861, 0.4175], ["Sb", 0.3481, 0.143, 0.4315], ["As", 0.1315, 0.8782, 0.4108], ["Sb", 0.3782, 0.617, 0.4265], ["As", 0.6195, 0.381, 0.4165], ["Sb", 0.8742, 0.1151, 0.4213], ["As", 0.5955, 0.878, 0.4193], ["Sb", 0.8637, 0.6411, 0.4182], ["Ga", 0.0044, 0.2433, 0.3725], ["Ga", 0.2514, 0.0163, 0.3729], ["Ga", 0.0081, 0.7471, 0.3708], ["Ga", 0.2413, 0.4999, 0.3754], ["Ga", 0.4968, 0.242, 0.3765], ["Ga", 0.7316, 0.9915, 0.3741], ["Ga", 0.5013, 0.7404, 0.3732], ["Ga", 0.7408, 0.5036, 0.3719], ["As", 0.125, 0.125, 0.3261], ["Sb", 0.375, 0.375, 0.3261], ["As", 0.125, 0.625, 0.3261], ["Sb", 0.375, 0.875, 0.3261], ["As", 0.625, 0.125, 0.3261], ["Sb", 0.875, 0.375, 0.3261], ["As", 0.625, 0.625, 0.3261], ["Sb", 0.875, 0.875, 0.3261], ["Ga", 0.0087, 0.0, 0.2795], ["Ga", 0.2413, 0.25, 0.2795], ["Ga", 0.0087, 0.5, 0.2795], ["Ga", 0.2413, 0.75, 0.2795], ["Ga", 0.5087, 0.0, 0.2795], ["Ga", 0.7413, 0.25, 0.2795], ["Ga", 0.5087, 0.5, 0.2795], ["Ga", 0.7413, 0.75, 0.2795], ["As", 0.125, 0.375, 0.2329], ["Sb", 0.375, 0.125, 0.2329], ["As", 0.125, 0.875, 0.2329], ["Sb", 0.375, 0.625, 0.2329], ["As", 0.625, 0.375, 0.2329], ["Sb", 0.875, 0.125, 0.2329], ["As", 0.625, 0.875, 0.2329], ["Sb", 0.875, 0.625, 0.2329], ["Ga", 0.0087, 0.25, 0.1864], ["Ga", 0.2413, 0.0, 0.1864], ["Ga", 0.0087, 0.75, 0.1864], ["Ga", 0.2413, 0.5, 0.1864], ["Ga", 0.5087, 0.25, 0.1864], ["Ga", 0.7413, 0.0, 0.1864], ["Ga", 0.5087, 0.75, 0.1864], ["Ga", 0.7413, 0.5, 0.1864], ["As", 0.125, 0.125, 0.1398], ["Sb", 0.375, 0.375, 0.1398], ["As", 0.125, 0.625, 0.1398], ["Sb", 0.375, 0.875, 0.1398], ["As", 0.625, 0.125, 0.1398], ["Sb", 0.875, 0.375, 0.1398], ["As", 0.625, 0.625, 0.1398], ["Sb", 0.875, 0.875, 0.1398], ["Ga", 0.0153, 0.9965, 0.0939], ["Ga", 0.2439, 0.25, 0.0879], ["Ga", 0.0124, 0.5, 0.0933], ["Ga", 0.2479, 0.7446, 0.0956], ["Ga", 0.5013, 0.0102, 0.0909], ["Ga", 0.7482, 0.239, 0.0946], ["Ga", 0.5163, 0.4956, 0.0938], ["Ga", 0.7394, 0.7518, 0.0911], ["As", 0.1262, 0.3845, 0.0412], ["Sb", 0.3861, 0.1366, 0.0343], ["As", 0.1388, 0.8733, 0.0515], ["Sb", 0.387, 0.626, 0.0483], ["As", 0.6342, 0.364, 0.0498], ["Sb", 0.8832, 0.1202, 0.0454], ["As", 0.6136, 0.8812, 0.0443], ["Sb", 0.8869, 0.6291, 0.0458], ["Ga", 0.9804, 0.2818, 0.9983], ["Ga", 0.2581, 0.9779, 0.9983], ["Ga", 0.0519, 0.729, 0.0044], ["Ga", 0.2481, 0.523, 0.9981], ["Ga", 0.5608, 0.2464, 0.9898], ["Ga", 0.7304, 0.0078, 0.9997], ["Ga", 0.4657, 0.7846, 0.9978], ["Ga", 0.7708, 0.471, 0.0086], ["Lu", 0.949, 0.5521, 0.5858], ["Lu", 0.0709, 0.222, 0.7567], ["Lu", 0.279, 0.0024, 0.648], ["Lu", 0.2544, 0.5152, 0.8925], ["O", 0.3436, 0.6814, 0.7567], ["Lu", 0.7714, 0.6879, 0.6915], ["O", 0.6065, 0.7061, 0.576], ["Lu", 0.9865, 0.7074, 0.873], ["Lu", 0.1806, 0.5582, 0.5321], ["Lu", 0.8793, 0.2789, 0.5413], ["Lu", 0.359, 0.1649, 0.7584], ["O", 0.5243, 0.9794, 0.8631], ["O", 0.3035, 0.6561, 0.5754], ["O", 0.1475, 0.3609, 0.8877], ["O", 0.4358, 0.2907, 0.7111], ["O", 0.8938, 0.3826, 0.6821], ["O", 0.3379, 0.3718, 0.6169], ["O", 0.2502, 0.3954, 0.5133], ["Lu", 0.4933, 0.0518, 0.5792], ["Lu", 0.9638, 0.7705, 0.5267], ["O", 0.9048, 0.727, 0.8136], ["Lu", 0.0308, 0.7917, 0.636], ["O", 0.4711, 0.726, 0.8239], ["Lu", 0.9831, 0.9807, 0.9375], ["O", 0.9226, 0.1637, 0.7167], ["O", 0.8699, 0.3676, 0.48], ["Lu", 0.5667, 0.1857, 0.68], ["Lu", 0.2878, 0.481, 0.7644], ["O", 0.8581, 0.2632, 0.612], ["O", 0.8317, 0.6738, 0.5563], ["Lu", 0.7858, 0.213, 0.8298], ["Lu", 0.7497, 0.8161, 0.799], ["Lu", 0.8121, 0.303, 0.7349], ["O", 0.451, 0.0602, 0.6484], ["Lu", 0.5253, 0.6873, 0.7578], ["O", 0.2371, 0.2998, 0.7704], ["O", 0.6112, 0.6119, 0.7044], ["Lu", 0.4966, 0.3382, 0.579], ["O", 0.356, 0.1675, 0.9008], ["Lu", 0.0199, 0.0244, 0.5775], ["O", 0.1335, 0.5997, 0.7482], ["Lu", 0.1836, 0.1942, 0.9146], ["O", 0.6784, 0.6412, 0.7967], ["Lu", 0.2797, 0.7206, 0.8219], ["O", 0.1094, 0.6206, 0.6597], ["Lu", 0.5679, 0.3315, 0.7788], ["Lu", 0.7062, 0.9879, 0.886], ["Lu", 0.6812, 0.5656, 0.5497], ["O", 0.1651, 0.6455, 0.9776], ["O", 0.1627, 0.7251, 0.5017], ["O", 0.334, 0.4738, 0.9541], ["O", 0.6621, 0.3408, 0.698], ["O", 0.2438, 0.1068, 0.7067], ["O", 0.1235, 0.454, 0.587], ["O", 0.3893, 0.6374, 0.659], ["Lu", 0.5812, 0.0367, 0.7914], ["O", 0.3402, 0.876, 0.4947], ["O", 0.3321, 0.0041, 0.7896], ["O", 0.7455, 0.3855, 0.7931], ["Lu", 0.2034, 0.9447, 0.7474], ["O", 0.6822, 0.8076, 0.881], ["O", 0.4757, 0.1821, 0.8121], ["O", 0.9758, 0.3943, 0.7706], ["O", 0.8678, 0.097, 0.5534], ["O", 0.8561, 0.8236, 0.6577], ["O", 0.5956, 0.8627, 0.7564], ["Lu", 0.4925, 0.7975, 0.8837], ["Lu", 0.9908, 0.2268, 0.6568], ["O", 0.1049, 0.3216, 0.6967], ["Lu", 0.3388, 0.0266, 0.8556], ["O", 0.0686, 0.6959, 0.5769], ["O", 0.0586, 0.9435, 0.515], ["O", 0.0803, 0.2325, 0.5249], ["O", 0.7821, 0.9245, 0.9526], ["O", 0.8742, 0.6594, 0.921], ["Lu", 0.0109, 0.3677, 0.8435], ["O", 0.9318, 0.527, 0.8539], ["O", 0.8286, 0.5836, 0.6398], ["O", 0.803, 0.8587, 0.4964], ["O", 0.5782, 0.4544, 0.6227], ["O", 0.8796, 0.0732, 0.8906], ["O", 0.8574, 0.3711, 0.9723], ["Lu", 0.748, 0.8102, 0.5988], ["O", 0.2899, 0.471, 0.6939], ["O", 0.0304, 0.8879, 0.8821], ["O", 0.5433, 0.4492, 0.5259], ["O", 0.9261, 0.8724, 0.5808], ["O", 0.1464, 0.8186, 0.7933], ["O", 0.6036, 0.2046, 0.6088], ["Lu", 0.7652, 0.1056, 0.6137], ["O", 0.6978, 0.5559, 0.9687], ["O", 0.8092, 0.4389, 0.5689], ["O", 0.5499, 0.3358, 0.9423], ["O", 0.1573, 0.1783, 0.6229], ["Lu", 0.1977, 0.8126, 0.9274], ["O", 0.1014, 0.8323, 0.7023], ["O", 0.3414, 0.8575, 0.9736], ["O", 0.6733, 0.14, 0.9732], ["O", 0.1641, 0.6723, 0.884], ["Lu", 0.8185, 0.2138, 0.9295], ["O", 0.4807, 0.4913, 0.7646], ["Lu", 0.2493, 0.7015, 0.702], ["O", 0.3842, 0.1929, 0.5642], ["O", 0.2797, 0.5367, 0.8273], ["O", 0.7038, 0.0536, 0.677], ["Lu", 0.2216, 0.283, 0.5717], ["O", 0.1598, 0.0926, 0.863], ["O", 0.5405, 0.7318, 0.9502], ["Lu", 0.2428, 0.8213, 0.5564], ["Lu", 0.5424, 0.5547, 0.8393], ["Lu", 0.7292, 0.0224, 0.5163], ["Lu", 0.5229, 0.526, 0.9417], ["O", 0.0719, 0.0423, 0.7713], ["Lu", 0.0107, 0.7465, 0.7562], ["Lu", 0.2712, 0.2899, 0.677], ["O", 0.3162, 0.8534, 0.8763], ["Lu", 0.2519, 0.5375, 0.6276], ["Lu", 0.4697, 0.7439, 0.6133], ["O", 0.0058, 0.5456, 0.5147], ["O", 0.5098, 0.0784, 0.7317], ["Lu", 0.837, 0.5454, 0.7946], ["Lu", 0.4962, 0.4844, 0.6848], ["O", 0.6077, 0.8152, 0.6512], ["O", 0.6501, 0.6257, 0.485], ["O", 0.5412, 0.3783, 0.8426], ["O", 0.0289, 0.8185, 0.959], ["O", 0.6546, 0.5507, 0.8907], ["Lu", 0.0284, 0.4916, 0.7089], ["O", 0.8563, 0.3284, 0.8808], ["O", 0.0035, 0.1895, 0.9508], ["Lu", 0.757, 0.4105, 0.6377], ["O", 0.1527, 0.9128, 0.6078], ["O", 0.936, 0.052, 0.6402], ["O", 0.3392, 0.8751, 0.6924], ["O", 0.8469, 0.8436, 0.7427], ["Lu", 0.8613, 0.9854, 0.6987], ["O", 0.7238, 0.2115, 0.5097], ["O", 0.4278, 0.5975, 0.8913], ["O", 0.6784, 0.9751, 0.5791], ["O", 0.7508, 0.9933, 0.8212], ["Lu", 0.0164, 0.026, 0.8348], ["Lu", 0.5115, 0.2421, 0.8818], ["Lu", 0.5248, 0.9269, 0.6941], ["O", 0.8929, 0.6062, 0.7333], ["Lu", 0.728, 0.7407, 0.9409], ["O", 0.5459, 0.017, 0.513], ["O", 0.6778, 0.1725, 0.883], ["O", 0.1709, 0.0089, 0.9503], ["Lu", 0.8128, 0.4948, 0.9099], ["O", 0.6914, 0.1825, 0.7727], ["O", 0.384, 0.8997, 0.5915], ["O", 0.9636, 0.2023, 0.817]]}, "definitions": "The barrier for holes is the channel's valence edge less the insulator's, and that for electrons is the insulator's conduction edge less the channel's. By our own rule, the glass's valence edge passes over one filled level for every 20 anions, which in oxides usually puts it 0.2 to 0.7 eV under the highest, and with nitrogen can put it further. Its conduction edge passes over up to as many empty levels that are spread over fewer than ten atoms.", "run_times": ["r²SCAN and HSE06 on the channel's crystal in our DFT code (8 atoms): 91 s on 16 vCPUs (AMD EPYC).", "melt, quench and vibrations of the glass with PET-MAD, 6 runs (100 atoms): 776 to 1,995 s each on 4 vCPUs (AMD EPYC, Intel Xeon).", "r²SCAN relaxation of the glass in our DFT code, 6 runs (100 atoms): 135 to 831 s each on 16 vCPUs (AMD EPYC).", "levels of the glass in our DFT code, once with HSE06 and twice with dielectric-dependent PBE0, 6 runs (100 atoms): 531 to 915 s each on 16 vCPUs (AMD EPYC, Intel Xeon).", "melt and quench of the insulator on the channel with PET-MAD, 10 runs (240 atoms): 574 to 1,626 s each on 16 vCPUs (AMD EPYC, Intel Xeon).", "r²SCAN relaxation of the stack in our DFT code, 10 runs (240 atoms): 296 to 1,118 s each on 16 vCPUs (AMD EPYC, Intel Xeon)."]}